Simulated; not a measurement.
{"formula": "AsOCl", "space_group": "C2", "property": "band gap", "method": {"name": "HSE06, without phonons or spin–orbit coupling, but for the values that name the coupling", "program": "dft", "known_error": "In our tests on crystals other than halides to which it gave 4 to 6 eV, HSE06 missed 14 measured band gaps by 0.4 eV on average, nearly always too narrow, and 28 edges of absorption by as much, either way."}, "notes": ["Coordinates of k are in the reciprocal axes of the conventional cell."], "structure": {"cell": {"a": 10.15, "b": 4.467, "c": 5.886, "beta": 105.63}, "sites": [["As", "4c", 0.2011, 0, 0.3044], ["O", "4c", 0.231, 0.3796, 0.3951], ["Cl", "4c", 0.108, 0.4411, 0.814]], "relaxed_in": "r²SCAN+rVV10", "starting_structure": "a calculated one from the Alexandria database"}, "values": {"band_gap_eV": 4.41, "gap_type": "direct", "valence_top_at": "zone-boundary point k = (1, 0, −0.5)", "conduction_bottom_at": "zone-boundary point k = (1, 0, −0.5)", "least_direct_gap_eV": 4.41, "band_gap_with_spin_orbit_eV": 4.38}, "ground_state": {"method": "r²SCAN+rVV10", "program": "dft", "energy_above_hull_meV_per_atom": 0, "band_gap_eV": 3.63, "magnetic_order": "none"}, "notes_on_the_results": {"notes": ["The conduction bands are as low at a point near k = (0.86, 0, −0.6), to within 0.01 eV.", "The gap with spin–orbit coupling is HSE06's, less the 0.03 eV that the coupling takes from the gap in r²SCAN on this structure.", "The remaining notes are on the crystal's structure and ground state.", "The crystal's relaxation began in space group P1 with 6 atoms in the primitive cell, and ended within 0.03 Å of the higher symmetry of space group C2."]}, "run_times": {"this_property": ["HSE06 single point with band energies (6 atoms, 48 k-points, bands at 1 k-point): 18 s on 16 vCPUs (Intel Xeon).", "r²SCAN single point, 2 runs (6 atoms): 14 s (72 k-points) and 25 s (350 k-points) on 4 vCPUs (Intel Xeon).", "r²SCAN single point with band energies, 2 runs (6 atoms, 72 k-points): 11 s (bands at 7 k-points) and 39 s (bands at 251 k-points) on 4 vCPUs (Intel Xeon).", "r²SCAN+SOC single point with band energies (6 atoms, 72 k-points, with a search for the band edges over many further k-points): 16 s on 16 vCPUs (Intel Xeon).", "Together these used 15 vCPU-minutes.", "Of these, the runs added for a study of the band edges with spin–orbit coupling (methods run: r²SCAN, r²SCAN+SOC) used 10 vCPU-minutes.", "A calculation may also rest on runs that weren't added for it."]}}